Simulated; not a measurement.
{"formula": "Rb2GeF6", "space_group": "P-3m1", "property": "shifts of the vibrations at Γ with pressure", "method": {"name": "harmonic modes at Γ, from force constants by perturbation theory in r²SCAN, in cells with 2% less and more volume, with the shape and atoms relaxed", "program": "The DFT code, with our own scripts for the modes and their slopes", "known_error": "In our tests on 14 insulators without moments, half of 62 measured slopes, all under 10 cm⁻¹ per GPa, were met within 0.4, and nine in ten within 1.1."}, "notes": ["A Grüneisen parameter is −d ln ν/d ln V, and a slope is that times the frequency over the bulk modulus, both at zero pressure and 0 K.", "In our tests, two codes' Grüneisen parameters differed by up to 0.15 for lines above 170 cm⁻¹, and mostly by up to 0.4 for those from 90 to 150, and none under 90 was compared. For a line near 90 cm⁻¹ that pressure softens fast, they were −5.9 and −4.4.", "Polar modes are taken at their transverse frequencies.", "The remaining notes are on the crystal's structure and ground state.", "The gap of a halide in r²SCAN is typically 25 to 35% too narrow, by our tests."], "values": {"highest_mode_slope_cm-1_per_GPa": 5.5, "highest_mode_gruneisen_parameter": 0.27, "least_gruneisen_parameter_of_modes_from_50_cm-1": -0.12, "modes": [{"frequency_cm-1": 71, "symmetry": "A1g", "allowed_in": "Raman", "gruneisen_parameter": 3.2, "slope_cm-1_per_GPa": 7.7, "kinetic_energy_and_motion": "Rb 100%"}, {"frequency_cm-1": 78, "symmetry": "A2u", "allowed_in": "infrared", "gruneisen_parameter": 4.9, "slope_cm-1_per_GPa": 12.9, "kinetic_energy_and_motion": "Rb 52%, F 30%, Ge 18%"}, {"frequency_cm-1": 79, "symmetry": "Eg", "allowed_in": "Raman", "gruneisen_parameter": 2.0, "slope_cm-1_per_GPa": 5.2, "kinetic_energy_and_motion": "F 66%, Rb 34%; turns GeF₆ groups"}, {"frequency_cm-1": 104, "symmetry": "Eg", "allowed_in": "Raman", "gruneisen_parameter": 2.5, "slope_cm-1_per_GPa": 8.8, "kinetic_energy_and_motion": "Rb 66%, F 34%"}, {"frequency_cm-1": 107, "symmetry": "A2g", "allowed_in": "neither Raman nor infrared", "gruneisen_parameter": 2.7, "slope_cm-1_per_GPa": 9.7, "kinetic_energy_and_motion": "F 100%; turns GeF₆ groups"}, {"frequency_cm-1": 112, "symmetry": "Eu", "allowed_in": "infrared", "gruneisen_parameter": 2.7, "slope_cm-1_per_GPa": 10.0, "kinetic_energy_and_motion": "Rb 52%, F 32%, Ge 16%"}, {"frequency_cm-1": 217, "symmetry": "Eu", "allowed_in": "infrared", "gruneisen_parameter": 0.71, "slope_cm-1_per_GPa": 5.2, "kinetic_energy_and_motion": "F 99%; bends GeF₆ groups"}, {"frequency_cm-1": 240, "symmetry": "A1u", "allowed_in": "neither Raman nor infrared", "gruneisen_parameter": 0.78, "slope_cm-1_per_GPa": 6.3, "kinetic_energy_and_motion": "F 100%; bends GeF₆ groups"}, {"frequency_cm-1": 311, "symmetry": "A2u", "allowed_in": "infrared", "gruneisen_parameter": -0.12, "slope_cm-1_per_GPa": -1.2, "kinetic_energy_and_motion": "F 65%, Ge 35%; bends GeF₆ groups"}, {"frequency_cm-1": 322, "symmetry": "A1g", "allowed_in": "Raman", "gruneisen_parameter": 0.33, "slope_cm-1_per_GPa": 3.6, "kinetic_energy_and_motion": "F 100%; bends GeF₆ groups"}, {"frequency_cm-1": 323, "symmetry": "Eg", "allowed_in": "Raman", "gruneisen_parameter": 0.32, "slope_cm-1_per_GPa": 3.5, "kinetic_energy_and_motion": "F 100%; bends GeF₆ groups"}, {"frequency_cm-1": 342, "symmetry": "Eu", "allowed_in": "infrared", "gruneisen_parameter": 0.15, "slope_cm-1_per_GPa": 1.8, "kinetic_energy_and_motion": "F 65%, Ge 35%; bends GeF₆ groups"}, {"frequency_cm-1": 461, "symmetry": "Eg", "allowed_in": "Raman", "gruneisen_parameter": 0.34, "slope_cm-1_per_GPa": 5.3, "kinetic_energy_and_motion": "F 100%; stretches Ge–F antisymmetrically"}, {"frequency_cm-1": 574, "symmetry": "A2u", "allowed_in": "infrared", "gruneisen_parameter": 0.25, "slope_cm-1_per_GPa": 4.7, "kinetic_energy_and_motion": "F 73%, Ge 27%; stretches Ge–F antisymmetrically"}, {"frequency_cm-1": 586, "symmetry": "Eu", "allowed_in": "infrared", "gruneisen_parameter": 0.29, "slope_cm-1_per_GPa": 5.7, "kinetic_energy_and_motion": "F 72%, Ge 28%; stretches Ge–F antisymmetrically"}, {"frequency_cm-1": 604, "symmetry": "A1g", "allowed_in": "Raman", "gruneisen_parameter": 0.27, "slope_cm-1_per_GPa": 5.5, "kinetic_energy_and_motion": "F 100%; stretches Ge–F symmetrically"}], "bulk_modulus_GPa": 30, "percent_change_of_axes_for_1_percent_of_volume": {"a": 0.26, "c": 0.48}}, "structure": {"cell": {"a": 5.828, "c": 4.771}, "sites": [["Rb", "2d", "1/3", "2/3", 0.3018], ["Ge", "1a", 0, 0, 0], ["F", "6i", 0.1481, 0.8519, 0.7868]], "relaxed_in": "r²SCAN", "starting_structure": "a measured one from the Crystallography Open Database"}, "ground_state": {"method": "r²SCAN", "program": "dft", "energy_above_hull_meV_per_atom": 0, "magnetic_order": "none"}, "notes_on_the_results": {"notes": ["A separate calculation of its harmonic spectrum, by frozen waves, found no imaginary mode at its own wavevectors."]}, "run_times": {"this_property": ["r²SCAN relaxation in a fixed cell, 5 runs (9 atoms, 384 k-points): from 5 s (1 step) to 8 s (4 steps) on 16 vCPUs (AMD EPYC), summing to 35 s.", "r²SCAN DFPT Γ-point phonons with their ground state, 3 runs (9 atoms, 80 k-points): 11 to 15 s each on 16 vCPUs (Intel Xeon), summing to 37 s.", "Together these used 19 vCPU-minutes."]}}